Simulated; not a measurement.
{"formula": "NaSrYCl6", "space_group": "P-31c", "property": "Bader charges", "method": {"name": "r²SCAN+rVV10, with Bader's analysis of the density", "program": "our DFT code", "known_error": "In our tests on over 100 crystals, our DFT code's and VASP's mean charges of an element differed by 0.01 e in the median, and by about 0.3 e at most, in perchlorates, where our DFT code's match a calculation with all the electrons."}, "notes": ["A Bader charge is not an oxidation state: in a salt it's usually smaller, and in an alloy it also counts how the atoms share the space.", "Our own script averages the atoms' charges, and gives any maximum of the density on a bond between two like atoms of a non-metal or metalloid to those atoms.", "The remaining notes are on the crystal's structure and ground state.", "The gap of a halide in r²SCAN+rVV10 is typically 25 to 35% too narrow, by our tests."], "structure": {"cell": {"a": 7.099, "c": 11.734}, "sites": [["Na", "2b", 0, 0, 0], ["Sr", "2c", "1/3", "2/3", 0.25], ["Y", "2d", "2/3", "1/3", 0.25], ["Cl", "12i", 0.0263, 0.3561, 0.6245]], "relaxed_in": "r²SCAN+rVV10", "starting_structure": "a calculated one from the Alexandria database"}, "values": {"mean_charges_e": {"Na": 0.9, "Sr": 1.63, "Y": 2.18, "Cl": -0.79}, "mean_basin_volumes_Å3": {"Na": 9.8, "Sr": 18.9, "Y": 13.8, "Cl": 35.2}}, "ground_state": {"method": "r²SCAN+rVV10", "program": "our DFT code", "energy_above_hull_meV_per_atom": 37, "magnetic_order": "none"}, "run_times": {"this_property": ["Our DFT code, r²SCAN+rVV10 single point with Bader charges (18 atoms, 81 k-points): 49 s on 4 vCPUs (Intel Xeon)."]}}